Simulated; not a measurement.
{"formula": "KTi2Br8", "space_group": "P-1", "property": "relaxed structure and formation energy", "method": {"name": "r²SCAN+U+rVV10 (U = 1.4 eV on Ti)", "program": "dft", "known_error": "On oxides and halides with a U in our tests, it missed measured formation enthalpies by 0.03 eV per atom and volumes by 2% on average. Its competing phases and elements may have used any of our builds. Put on one zero, their energies agreed within 0.13 meV per atom in nine of ten, but about one magnetic run in fifty ended in another state."}, "notes": ["The hull is built from a list of measured and predicted phases of these elements, in the same method. Most of those were relaxed by a learned potential and then loosely by DFT, which in a few left the potential's cell as it was.", "The energies of the metals with a U, and of O₂, F₂ and Cl₂, each have a shift that is fitted to measured formation enthalpies.", "A label such as Ti1 counts that element's sites, in the structure's order.", "The formation energy is relative to bcc K, Ti's fitted energy and solid Br₂.", "Our list of phases has no other structure of this formula, so none was compared.", "Its gap is called direct or indirect in the zone of the magnetic cell, which is twice as large as the crystal's primitive cell and folds its bands.", "In our tests on five chlorides and bromides, the gap in r²SCAN with a U was up to 1.5 eV too narrow.", "r²SCAN+U+rVV10 can choose the wrong magnetic order, or give one to a crystal that really has none.", "A U can give moments to a compound with one d electron that really has none, as it does the metal SrVO₃, and VO₂, whose ions really pair.", "With a U, an order of the d orbitals can distort a crystal far more than it really does."], "caution": "Some of these results are doubtful; see the notes after them.", "values": {"formation_energy_eV_per_atom": -1.374, "energy_above_hull_meV_per_atom": 96, "band_gap_eV": 0.7, "gap_is_direct": true, "least_direct_gap_eV": 0.7, "density_g_per_cm3": 3.37, "volume_Å3_per_atom": 34.69, "magnetic_order": "antiferromagnetic", "kind_of_order_is_decided_in_this_method": false, "net_moment_μB_per_formula_unit": 0.0, "dimensions_of_bonding": 1, "is_polar": false, "nearest_neighbours_Å": {"Ti–Br": 2.32, "K–Br": 3.27}, "neighbours": {"K": "7 Br at 3.27 to 3.59 Å [1 more Br at 4.18 Å]", "Ti1": "4 Br (1 at 2.32, 2 at 2.33 and 1 at 2.34 Å) [TiBr₄ tetrahedron]", "Ti2": "4 Br at 2.41 to 2.46 Å [TiBr₄ tetrahedron, angles 101 to 118°]", "Br1": "1 Ti at 2.46 Å and 2 K at 3.30 and 3.41 Å", "Br2, Br3, Br6, Br7 and Br8": "1 Ti at 2.33 to 2.45 Å and 1 K at 3.27 to 3.59 Å", "Br4 and Br5": "1 Ti at 2.32 to 2.33 Å"}, "lowest_mixture_of_other_formulas": [{"formula": "K2TiBr6", "space_group": "P2_1/c", "share_of_atoms": 0.409, "formation_energy_eV_per_atom": -1.626, "structure_is_from": "Alexandria"}, {"formula": "TiBr3", "space_group": "P-1", "share_of_atoms": 0.364, "formation_energy_eV_per_atom": -1.432, "structure_is_from": "the Materials Project"}, {"formula": "TiBr4", "space_group": "C2/c", "share_of_atoms": 0.227, "formation_energy_eV_per_atom": -1.248, "structure_is_by_analogy": true}], "energy_above_that_mixture_meV_per_atom": 96}, "structure": {"cell": {"a": 6.865, "b": 7.902, "c": 14.637, "alpha": 97.79, "beta": 91.83, "gamma": 103.54}, "sites": [["K", "2i", 0.0503, 0.3395, 0.3503], ["Ti", "2i", 0.1173, 0.7978, 0.0888], ["Ti", "2i", 0.2567, 0.2467, 0.6134], ["Br", "2i", 0.0893, 0.7547, 0.4374], ["Br", "2i", 0.2164, 0.5941, 0.17], ["Br", "2i", 0.2256, 0.0802, 0.1734], ["Br", "2i", 0.2286, 0.2805, 0.9392], ["Br", "2i", 0.266, 0.7937, 0.9482], ["Br", "2i", 0.3028, 0.0227, 0.705], ["Br", "2i", 0.3533, 0.5248, 0.7199], ["Br", "2i", 0.412, 0.2373, 0.4679]], "relaxed_in": "r²SCAN+U+rVV10 (U = 1.4 eV on Ti)", "before_relaxation": {"source": "a calculated one from the Alexandria database", "space_group": "P-3m1", "cell": {"a": 8.075, "c": 8.501}, "sites": [["K", "1a", 0, 0, 0], ["Ti", "2d", "1/3", "2/3", 0.194], ["Br", "2d", "1/3", "2/3", 0.9156], ["Br", "6i", 0.1726, 0.8274, 0.2884]]}}, "notes_on_the_results": {"notes": ["DFT reaches this structure both by itself and after a learned potential has taken the relaxation's first steps. No distortion of lower symmetry was looked for, except any that an order of spins or orbitals brings, so the crystal may be unstable against one.", "The crystal's relaxation began in space group P-3m1 with 11 atoms in the primitive cell, and didn't keep that symmetry.", "The strongest bonds, judged by their lengths, form chains, and the shortest contact between those is Br–Br at 3.64 Å.", "The TiBr₄ in the mixture lies 12 meV per atom below a measured form, which is in space group Pa-3 (COD 1535632).", "Against the structure on which the magnetic orders were first compared, the lowest one's relaxation strains the crystal by up to 4.1% and shifts atoms by up to 1.52 Å.", "Relaxed from the crystal's structure, a start with parallel spins ends as low or lower, so the magnetic order is in doubt.", "Occupations of the d shells' natural orbitals, out of 1 for each spin, with U = 1.4 eV on Ti: Ti2, majority 0.99, 0.25, 0.21, 0.16, 0.14 and minority 0.21, 0.18, 0.15, 0.11, 0.07; Ti1, 0.29 × 2, 0.28, 0.20 × 2 in both spins.", "The electrons with a U may settle in several states, and this is the lowest that a search found in this cell. The orbitals with a U have less symmetry than the starting structure, and the atoms were free to follow."]}, "run_times": {"relaxation_and_ground_state": ["The learned potential PET-MAD, first guess at the structure, which DFT may not use (11 atoms): 14 s on 4 vCPUs (Intel Xeon).", "r²SCAN+U+rVV10 single point, 3 runs (11 atoms, spin-polarised): from 61 s (3×3×3 k-mesh) to 2.8 min (18 k-points) on 4 vCPUs (Intel Xeon), summing to 5.1 min.", "r²SCAN+U+rVV10 single point, 3 runs (44 atoms, spin-polarised, light settings): from 8.6 min (24 k-points) to 22 min (36 k-points) on 32 vCPUs (Intel Xeon), summing to 47 min.", "r²SCAN+U+rVV10 search for the lowest filling of the orbitals, 7 runs (11 atoms, spin-polarised, light settings): from 76 s to 7.2 min (both of those: 9 k-points) on 4 vCPUs (Intel Xeon), summing to 39 min.", "r²SCAN+U+rVV10 search for the lowest filling of the orbitals, 2 runs (44 atoms, 4 k-points, spin-polarised, light settings): 5.9 to 25 min each on 16 vCPUs (Intel Xeon).", "r²SCAN+U+rVV10 single point, 16 runs (11 atoms): from 21 s (24 k-points, spin-polarised) to 58 s (4×4×4 k-mesh, spin-polarised, light settings) on 4 vCPUs (Intel Xeon), summing to 8.7 min.", "r²SCAN+U+rVV10 single point, 61 runs: from 6 s (11 atoms, 75 k-points, light settings) to 3.6 min (44 atoms, 36 k-points, spin-polarised, light settings) on 16 vCPUs (Intel Xeon), summing to 30 min.", "r²SCAN+U+rVV10 relaxation, 30 runs (spin-polarised): from 14 s (11 atoms, 36 k-points, 2 steps) to 93 min (44 atoms, 96 k-points, 39 steps) on 16 vCPUs (Intel Xeon), summing to 2.7 h.", "r²SCAN+U+rVV10 single point, with its SCF unconverged, 2 runs (44 atoms, spin-polarised, light settings): 14 min (24 k-points) and 15 min (32 k-points) on 16 vCPUs (Intel Xeon).", "r²SCAN+U+rVV10 relaxation, unconverged (44 atoms, 30 k-points, spin-polarised, 30 steps): 32 min on 16 vCPUs (Intel Xeon).", "r²SCAN+U+rVV10 single point with band energies, 2 runs (44 atoms, 96 k-points, spin-polarised): 4.5 min (bands at 45 k-points) and 9.3 min (bands at 94 k-points) on 16 vCPUs (Intel Xeon).", "Together these used 107 vCPU-hours."]}}